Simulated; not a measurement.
{"subject": "a clean grain boundary", "material": "Cu (fcc)", "boundary": "Σ3 (771)/(113)[1-10] asymmetric tilt boundary", "method": "Plane-wave PAW DFT in our DFT code, at 0 K, without vibrations or spin–orbit coupling. The cell is a periodic bicrystal of 72 atoms, with two equivalent boundaries about 13 Å apart. r²SCAN relaxed its atoms (to 0.01 eV/Å, from a shaken start in place of the program's test for saddles) and its third vector, with the other two held at r²SCAN's bulk lattice. The boundary's energy is the bicrystal's excess over the perfect crystal, on the same k-points in the plane. The work of separation is the energy to part one boundary into two faces in the same repeat, so it has no plastic work and no larger reconstruction. The faces are as the cut leaves them, and may keep part of the boundary. r²SCAN relaxed the faces on a coarser mesh, and their energy is on the bicrystal's. The values in PBEsol and RPBE are single points on r²SCAN's structures, scaled evenly to each method's own bulk volume. The bicrystal's mesh has 102 k-points, a Gaussian smearing of 0.15 eV is extrapolated to none, and the smooth cutoff's middle is 450 eV in r²SCAN, 450 eV in PBEsol and 450 eV in RPBE. The search for lower electronic states was on for these energies.", "search": "Potentials only proposed the structures. 1,950 trials, many with annealing, varied the grains' slide and the boundary's number of atoms, in repeats of up to 2 coincidence cells. Most ran on the learned potential NEP89, and the learned potential PET-MAD ranked the best. The first two searches, which were independent, ended on the same energy. r²SCAN relaxed 2 candidates, and this is the lowest that ended soundly, or the simplest within 0.003 J/m² plus 0.7% of it. The cut is the weakest that the potential found among 66 flat and wavy ones, with the two weakest compared in r²SCAN.", "lab_check": "This sort missed its lab check, of clean boundaries in metals. The median of three of our higher-energy boundaries stood for a polycrystal. The energies were measured hot, and ours are at 0 K. Works of separation are unchecked.", "our_tests": "These are of samples from all our crystals. Of 62 boundaries searched again, about three times as long and from other seeds, 4 fell by 3 to 5% in energy and no other by over 1%. In 30, grains 1.7 times as thick changed the energy by 1.3% on average (at most 6.5%), and the excess volume by 0.03 Å (10% of its mean). Relaxing 13 again, with no symmetry and the program's own tolerances and test for saddles, left 12 within 0.5%, while one grain of the other transformed. On six, VASP's r²SCAN was within 3% of our DFT code's in the work of separation, and in the energy within 4%, or 0.003 J/m² for a twin of 0.02.", "geometry": {"disorientation_deg": 60.0, "lower_grain's_directions": {"x": "[1-10]", "y": "[1 1 -14]"}, "r²SCAN_lattice_constants_A": [3.576, 3.576, 3.576], "in_series": ["the misorientation of the (111) twin, on other planes through [1-10], at 29.5° (the plane's inclination to (111))"]}, "boundary_energy_J_m2": {"r²SCAN": 0.42, "PBEsol": 0.433, "RPBE": 0.339}, "work_of_separation_J_m2": {"r²SCAN": 3.26, "PBEsol": 3.44, "RPBE": 2.33}, "agreement": "The methods agree on the sign of the boundary's energy, and span 22% of r²SCAN's value. The methods agree on the sign of the work of separation, and span 34% of r²SCAN's value.", "r²SCAN_form": {"about": "A bond joins atoms within 3.05 Å. An atom is disturbed if its nearest shells, of twelve or more atoms, lie, as a root mean square, over a tenth of the shortest bond from their places in either grain. A hole's radius is the distance from its middle to the nearest nucleus. Counts are for one boundary.", "excess_volume_A3_per_A2": 0.12, "repeat_in_coincidence_cells": 1, "repeat's_area_A2": 31.8, "the_boundary's_plane_is": "no mirror or glide plane", "disturbed_atoms_per_nm2": 31.4, "net_bonds_missing_per_nm2": 6.3, "bonds_cut_in_separation_per_nm2": 59.7, "shortest_distances_A": {"bicrystal": {"Cu–Cu": 2.42}, "bulk": {"Cu–Cu": 2.53}}, "roomiest_hole's_radius_A": {"bicrystal": 1.9, "bulk": 1.79}}, "r²SCAN_sites": {"about": "The 12 most disturbed of the boundary's unlike sites, and then the bulk's.", "columns": ["element", "height_over_the_boundary_A", "in_each_repeat", "bonds", "shortest_bond_A", "mean_bond_A", "voronoi_volume_A3", "bader_charge_e"], "rows": [["Cu", 0.95, 1, 12, 2.45, 2.51, 11.2, -0.02], ["Cu", 0.81, 1, 11, 2.42, 2.53, 11.9, 0.0], ["Cu", -0.38, 1, 11, 2.42, 2.52, 11.8, 0.0], ["Cu", 2.07, 1, 11, 2.45, 2.49, 11.4, -0.01], ["Cu", -0.15, 1, 12, 2.44, 2.52, 11.2, -0.01], ["Cu", -1.47, 1, 13, 2.53, 2.63, 12.5, 0.02], ["Cu", -1.21, 1, 11, 2.44, 2.49, 11.2, -0.02], ["Cu", -0.44, 1, 12, 2.44, 2.61, 12.3, 0.03], ["Cu", -2.22, 1, 11, 2.44, 2.49, 11.2, -0.03], ["Cu", 0.7, 1, 12, 2.47, 2.58, 12.0, 0.02], ["Cu", -3.12, 1, 12, 2.47, 2.55, 11.7, -0.01], ["Cu", 1.86, 1, 12, 2.48, 2.55, 11.7, 0.01], ["Cu", "bulk", null, 12, 2.53, 2.53, 11.4, 0.0]]}, "r²SCAN_structure": {"about": "The relaxed bicrystal, in Cartesian Å. One boundary lies at z = 13.06, and the other at about 0.", "cell": [[2.528, 0.0, 0.0], [-1.264, 12.578, 0.0], [1.264, -0.16, 26.113]], "atoms": ["Cu 0.63 5.86 0.61", "Cu 0.63 2.25 0.84", "Cu -0.63 10.63 0.90", "Cu -0.63 7.65 1.67", "Cu 1.90 0.28 1.93", "Cu 1.90 4.08 1.98", "Cu 0.63 9.49 2.68", "Cu 0.63 5.95 3.09", "Cu 0.63 2.25 3.27", "Cu -0.63 11.41 3.58", "Cu 1.90 7.85 4.15", "Cu 1.90 4.20 4.43", "Cu 1.90 0.66 4.70", "Cu 0.63 9.80 5.15", "Cu 0.63 6.15 5.54", "Cu 0.63 2.53 5.83", "Cu -0.63 11.66 6.20", "Cu 1.90 8.13 6.60", "Cu 1.90 4.45 6.92", "Cu 1.90 0.92 7.31", "Cu 0.63 10.05 7.68", "Cu 0.63 6.43 7.98", "Cu 0.63 2.78 8.37", "Cu -0.63 11.92 8.81", "Cu 1.90 8.38 9.08", "Cu 1.90 4.72 9.37", "Cu 1.90 1.17 9.94", "Cu 0.63 10.32 10.24", "Cu 0.63 6.63 10.43", "Cu 0.63 3.09 10.83", "Cu 1.90 8.49 11.53", "Cu -0.63 12.30 11.58", "Cu 1.90 4.92 11.84", "Cu 1.90 1.95 12.62", "Cu 0.63 10.33 12.68", "Cu 0.63 6.72 12.91", "Cu 0.63 4.01 13.76", "Cu 0.63 12.44 13.87", "Cu 1.90 8.52 14.00", "Cu 0.63 1.81 14.87", "Cu 1.90 5.99 14.91", "Cu 0.63 10.30 15.13", "Cu 1.90 3.72 15.96", "Cu 0.63 7.91 16.07", "Cu 1.90 12.18 16.08", "Cu 0.63 5.63 17.08", "Cu 1.90 1.48 17.09", "Cu 1.90 9.82 17.20", "Cu 0.63 3.37 18.15", "Cu 1.90 7.53 18.22", "Cu 0.63 11.74 18.22", "Cu 1.90 5.26 19.25", "Cu 3.16 1.07 19.25", "Cu 0.63 9.43 19.33", "Cu 1.90 2.98 20.30", "Cu 1.90 11.34 20.38", "Cu 0.63 7.16 20.38", "Cu 1.90 0.67 21.41", "Cu 0.63 4.89 21.41", "Cu 1.90 9.05 21.48", "Cu 3.16 2.60 22.43", "Cu 0.63 10.94 22.54", "Cu 1.90 6.79 22.55", "Cu 3.16 0.24 23.55", "Cu 1.90 4.51 23.56", "Cu 0.63 8.70 23.67", "Cu 1.90 2.12 24.50", "Cu 0.63 6.43 24.72", "Cu 1.90 10.61 24.76", "Cu 3.16 3.90 25.62", "Cu 1.90 -0.02 25.76", "Cu 1.90 8.41 25.87"]}, "run_times": ["search for the boundary's low forms, on the learned potential NEP89 (in LAMMPS) and the learned potential PET-MAD, 2 runs: 285 to 657 s each on 16 vCPUs (AMD EPYC).", "r²SCAN relaxation of the bulk, in our DFT code (1 atoms): 13 s on 16 vCPUs (AMD EPYC).", "r²SCAN relaxation of one form of the boundary, with single points of it and of the perfect crystal, in our DFT code, 2 runs (69 to 72 atoms): 140 to 407 s each on 16 vCPUs (AMD EPYC).", "r²SCAN single points of the bicrystal and the perfect crystal, in our DFT code (72 atoms): 2,140 s on 16 vCPUs (AMD EPYC).", "search for the weakest cut, on the learned potential PET-MAD (72 atoms): 40 s on 16 vCPUs (Intel Xeon).", "r²SCAN relaxation and single point of the cleaved cell, in our DFT code, 2 runs (72 atoms): 879 to 980 s each on 16 vCPUs (AMD EPYC).", "PBEsol relaxation of the bulk, in our DFT code (1 atoms): 12 s on 16 vCPUs (AMD EPYC).", "PBEsol single points of the bicrystal and the perfect crystal, in our DFT code (72 atoms): 922 s on 16 vCPUs (AMD EPYC).", "PBEsol single point of the cleaved cell, in our DFT code (72 atoms): 585 s on 16 vCPUs (AMD EPYC).", "RPBE relaxation of the bulk, in our DFT code (1 atoms): 13 s on 16 vCPUs (AMD EPYC).", "RPBE single points of the bicrystal and the perfect crystal, in our DFT code (72 atoms): 1,047 s on 16 vCPUs (AMD EPYC).", "RPBE single point of the cleaved cell, in our DFT code (72 atoms): 923 s on 16 vCPUs (AMD EPYC)."]}